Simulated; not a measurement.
{"formula": "CuMn3Sn2S8", "space_group": "R3m", "property": "phonon spectrum", "method": {"name": "harmonic phonons by finite displacements in r²SCAN", "program": "The DFT code for the forces and phonopy 4.13 for the interpolation, with our own scripts for the force constants and sums", "known_error": "In our tests on crystals that r²SCAN makes magnetic metals, the highest optical frequency at Γ, without any longitudinal shift, was typically 4% from the measured one and at worst 19% (12 crystals), but it gave a stable ferromagnet (hcp Co) a large imaginary mode in two programs."}, "notes": ["The force constants are from frozen waves at 6 distinct wavevectors, on a superlattice that is at least 14 Å across.", "Its magnetic state has less symmetry than its space group, as has any distortion that comes with it, which can split modes, and where it makes two kinds of one named point, the softer is listed.", "The electrons are smeared by 0.15 eV, which weakens any anomaly that comes from the Fermi surface.", "The sums over the modes are given whether or not the crystal survives to each temperature, and leave out anharmonicity, thermal expansion, the electrons' part and the spins' part.", "The k-points can move a metal's low modes far: in our tests a denser mesh raised one by half in one metal, and made a large imaginary one real in another.", "An instability that the Fermi surface causes between the calculated wavevectors could be missed, as could a weak one to a uniform strain.", "The Debye temperature is that of a Debye spectrum with the same mean frequency, and can lie far from the usual one, which rests on the sound waves.", "The dispersion's lines are in the reciprocal axes of the conventional cell, and run from Γ up to the wave that doubles the primitive cell. A point with * is interpolated, which is least sure for the lowest branches, and can make a real mode imaginary. The moments make some equivalent directions unlike. Each line is only one of those, and its indices don't say which.", "Wavevectors q are in the reciprocal axes of the conventional cell.", "The values leave out spin–orbit coupling.", "The remaining notes are on the crystal's structure and ground state.", "Without a U, r²SCAN can turn an insulating sulfide or selenide with moments into a metal, as r²SCAN did GaV₄S₈ in our tests, though most such metals had no gap in HSE06 either.", "r²SCAN can give a metal moments that are too large, or that the real one lacks, and can choose the wrong order."], "caution": "The crystal's structure or ground state is in some doubt; see the notes after the results.", "values": {"has_imaginary_modes": false, "highest_frequency_cm-1": 353, "optical_frequencies_at_gamma_cm-1": [73, 74, 81, 82, 88, 88, 98, 100, 102, 115, 117, 149, 155, 159, 169, 174, 187, 190, 191, 196, 215, 215, 220, 233, 234, 236, 245, 245, 265, 272, 273, 280, 281, 286, 308, 308, 318, 323, 353], "frequencies_at_zone_boundary_cm-1": {"q = (1/2, 0, 1/2)": [47, 52, 64, 67, 74, 83, 94, 95, 95, 109, 111, 124, 135, 143, 145, 151, 160, 164, 174, 182, 186, 198, 203, 204, 210, 216, 225, 229, 231, 235, 240, 257, 266, 268, 270, 284, 301, 306, 318, 325, 335, 346], "q = (0, 0, 3/2)": [51, 53, 55, 56, 76, 90, 92, 100, 109, 117, 118, 126, 132, 132, 156, 156, 160, 165, 165, 175, 196, 204, 204, 208, 220, 224, 229, 231, 242, 244, 244, 261, 261, 264, 271, 283, 283, 304, 305, 327, 344, 348], "q = (0, 1/2, 1)": [63, 69, 72, 74, 91, 92, 95, 100, 102, 112, 113, 124, 131, 135, 142, 152, 156, 161, 165, 178, 194, 199, 206, 212, 220, 223, 231, 233, 234, 239, 251, 255, 260, 262, 272, 288, 299, 305, 314, 333, 335, 346]}, "dispersion_cm-1": {"(ζ, 0, 0)": {"ζ = 0": [0, 0, 0, 73, 74, 81, 82, 88, 88, 98, 101, 102, 115, 117, 149, 155, 159, 169, 174, 187, 190, 191, 196, 215, 215, 220, 233, 234, 236, 245, 245, 265, 272, 273, 280, 281, 287, 308, 308, 318, 323, 353], "ζ = 3/4*": [44, 60, 65, 74, 79, 88, 94, 94, 98, 105, 112, 118, 132, 133, 158, 158, 162, 167, 176, 176, 191, 196, 203, 210, 214, 222, 224, 230, 238, 243, 247, 260, 261, 264, 271, 282, 292, 305, 310, 326, 341, 345], "ζ = 3/2": [63, 68, 72, 74, 89, 90, 95, 97, 103, 110, 112, 122, 127, 133, 139, 158, 160, 161, 173, 178, 193, 204, 206, 207, 220, 220, 229, 230, 231, 239, 252, 256, 259, 261, 272, 286, 297, 307, 317, 332, 334, 345]}, "(ζ, ζ, 0)": {"ζ = 0": [0, 0, 0, 73, 74, 81, 82, 88, 88, 98, 101, 102, 115, 117, 149, 155, 159, 169, 174, 187, 190, 191, 196, 215, 215, 220, 233, 234, 236, 245, 245, 265, 272, 273, 280, 281, 287, 308, 308, 318, 323, 353], "ζ = 1/3*": [59, 70, 75, 78, 82, 86, 89, 93, 98, 100, 121, 124, 131, 142, 144, 156, 162, 169, 177, 178, 186, 194, 198, 206, 213, 220, 227, 231, 234, 238, 247, 260, 261, 265, 271, 286, 301, 306, 316, 329, 340, 341], "ζ = 1/2": [63, 69, 72, 74, 91, 92, 95, 100, 102, 112, 113, 124, 131, 135, 142, 152, 156, 161, 165, 178, 194, 199, 206, 212, 220, 223, 231, 233, 234, 239, 251, 255, 260, 262, 272, 288, 299, 305, 314, 333, 335, 346]}, "(0, 0, ζ)": {"ζ = 0": [0, 0, 0, 73, 74, 81, 82, 88, 88, 98, 101, 102, 115, 117, 149, 155, 159, 169, 174, 187, 190, 191, 196, 215, 215, 220, 233, 234, 236, 245, 245, 265, 272, 273, 280, 281, 287, 308, 308, 318, 323, 353], "ζ = 3/4*": [28, 30, 67, 68, 75, 78, 89, 90, 94, 107, 109, 110, 121, 122, 156, 159, 164, 168, 172, 182, 196, 198, 201, 210, 211, 216, 231, 232, 240, 247, 247, 261, 268, 268, 278, 281, 282, 306, 306, 324, 336, 349], "ζ = 3/2": [51, 53, 55, 56, 76, 90, 92, 100, 109, 117, 118, 126, 132, 132, 156, 156, 160, 165, 165, 175, 196, 204, 204, 208, 220, 224, 229, 231, 242, 244, 244, 261, 261, 264, 271, 283, 283, 304, 305, 327, 344, 348]}}, "density_of_states": {"bin_width_cm-1": 20, "percent_of_modes": [0, 1, 3, 8, 11, 6, 5, 5, 8, 7, 8, 9, 6, 8, 4, 5, 4, 3]}, "mean_frequency_cm-1": 189, "mean_frequency_by_element_cm-1": {"Cu": 122, "Mn": 152, "Sn": 130, "S": 227}, "debye_temperature_of_the_mean_frequency_K": 363, "widest_gap_cm-1": 0, "zero_point_energy_meV_per_atom": 35.2, "vibrational_free_energy_meV_per_atom": {"50 K": 35, "100 K": 31, "200 K": 14, "298 K": -13, "600 K": -140, "1000 K": -367}, "vibrational_entropy_J_per_K_mol_atoms": {"50 K": 3.0, "100 K": 9.9, "200 K": 22.4, "298 K": 31.2, "600 K": 47.9, "1000 K": 60.5}, "isochoric_heat_capacity_J_per_K_mol_atoms": {"50 K": 6.1, "100 K": 14.2, "200 K": 21.0, "298 K": 23.0, "600 K": 24.4, "1000 K": 24.8}, "isochoric_specific_heat_at_298_K_J_per_g_K": 0.446, "mean_on_site_force_constant_N_per_m": {"Cu": 65, "Mn": 88, "Sn": 162, "S": 108}, "rms_displacement_along_one_axis_at_298_K_Å": {"Cu": 0.113, "Mn": 0.109, "Sn": 0.096, "S": 0.1}, "rms_displacement_along_one_axis_at_0_K_Å": {"Cu": 0.05, "Mn": 0.05, "Sn": 0.039, "S": 0.053}, "rms_displacement_by_axis_at_298_K_Å": {"Cu": {"c": 0.108, "perpendicular to c": 0.115}, "Mn": {"c": 0.105, "perpendicular to c": 0.111}, "Sn": {"c": 0.088, "perpendicular to c": 0.099}, "S": {"c": 0.097, "perpendicular to c": 0.102}}}, "structure": {"cell": {"a": 7.301, "c": 18.316}, "sites": [["Cu", "3a", 0, 0, 0], ["Mn", "9b", 0.1535, 0.8465, 0.204], ["Sn", "3a", 0, 0, 0.363], ["Sn", "3a", 0, 0, 0.734], ["S", "3a", 0, 0, 0.1245], ["S", "3a", 0, 0, 0.6009], ["S", "9b", 0.1569, 0.8431, 0.4577], ["S", "9b", 0.1692, 0.8308, 0.9519]], "relaxed_in": "r²SCAN", "starting_structure": "a calculated one from the Alexandria database"}, "ground_state": {"method": "r²SCAN", "program": "dft", "energy_above_hull_meV_per_atom": 57, "magnetic_order": "antiferromagnetic"}, "notes_on_the_results": {"notes": ["The zone's boundary is listed only where a wave doubles the cell. The softest mode there has 48% of its kinetic energy on Sn, 27% on S and 17% on Mn, and moves the atoms mostly perpendicular to c. Sn moves furthest.", "The spectrum has no gap wider than 6 cm⁻¹.", "The forces are those of its calculated antiferromagnetic order at 0 K.", "The remaining notes are on the crystal's structure and ground state.", "In its magnetic order, a distortion strains the crystal by up to 0.3% and shifts atoms by up to 0.03 Å, which is averaged out in the structure that is given."]}, "run_times": {"this_property": ["r²SCAN single point, 210 runs (spin-polarised): from 55 s (28 atoms, 96 k-points) to 9.6 min (56 atoms, 48 k-points) on 16 vCPUs, summing to 12 h.", "phonopy, phonon spectrum and thermal properties from given force constants (14 atoms): 2 s on 4 vCPUs (AMD EPYC).", "phonopy, phonon density of states from given force constants (14 atoms): 2 s on 4 vCPUs (AMD EPYC).", "phonopy, phonon dispersion from given force constants (14 atoms): 2 s on 4 vCPUs (AMD EPYC).", "Together these used 194 vCPU-hours."]}}